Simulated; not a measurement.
{"formula": "Ru2RhPt", "space_group": "P4mm", "property": "Mössbauer parameters", "of": {"nucleus": "99Ru"}, "method": {"name": "r²SCAN", "program": "dft", "known_error": "In our tests its isomer shifts missed 11 measured ones by 0.06 mm/s on average, of a range of 1.9."}, "notes": ["The parameters are for atoms at rest. Velocities are for the γ ray of 89.4 keV. The coupling is eQVzz, for the excited level's tabulated quadrupole moment Q of +231 mb (Stone, IAEA, INDC(NDS)-0833, 2021). A site's number counts its element's sites in the structure's order.", "The isomer shift is against Ru metal, from the density at the nucleus by a straight line that is fitted to the measured shifts of 11 sites. Four of those are complex ions, which we calculated in salts of our own choice. We haven't compared this nucleus's calculated couplings with measured ones.", "Spin–orbit coupling is left out, which can move the gradients at and beside Pt. In our tests it moved some heavy elements' by next to nothing, and Bi's in Bi₂Se₃ by over half."], "structure": {"cell": {"a": 2.696, "c": 7.702}, "sites": [["Ru", "1a", 0, 0, 0], ["Ru", "1b", 0.5, 0.5, 0.235], ["Rh", "1a", 0, 0, 0.479], ["Pt", "1b", 0.5, 0.5, 0.7422]], "relaxed_in": "r²SCAN", "starting_structure": "a calculated one from the Alexandria database"}, "values": {"sites": {"Ru1": {"isomer_shift_mm_per_s": -0.09, "quadrupole_coupling_mm_per_s": -0.05, "Vzz_1e21_V_per_m2": -0.65, "asymmetry": 0, "Vzz_axis": "along c"}, "Ru2": {"isomer_shift_mm_per_s": 0.03, "quadrupole_coupling_mm_per_s": -0.06, "Vzz_1e21_V_per_m2": -0.81, "asymmetry": 0, "Vzz_axis": "along c"}}, "mean_isomer_shift_mm_per_s": -0.03}, "ground_state": {"method": "r²SCAN", "program": "dft", "energy_above_hull_meV_per_atom": 26, "magnetic_order": "none"}, "notes_on_the_results": {"notes": ["By Löwdin's projections, Ru1's d orbitals hold 7.18 electrons, and dxy + dx²−y² − (dxz + dyz)/2 − dz² is +0.01, with z along the axis of Vzz; Ru2's d orbitals hold 7.13 electrons, and dxy + dx²−y² − (dxz + dyz)/2 − dz² is +0.01, with z along the axis of Vzz. These counts move charge from anions to cations, so they compare only between sites with like neighbours, and to about 0.03 electron. A positive imbalance makes Vzz more positive, but uneven p orbitals, which aren't counted, often outweigh it."]}, "run_times": {"this_property": ["r²SCAN single point with electric field gradients (4 atoms, 17,640 k-points): 23 s on 16 vCPUs (AMD EPYC).", "r²SCAN single point with electric field gradients (4 atoms, 6,776 k-points): 34 s on 4 vCPUs (AMD EPYC).", "r²SCAN single point (4 atoms, 3,888 k-points): 32 s on 4 vCPUs (AMD EPYC).", "Together these used 11 vCPU-minutes."]}}